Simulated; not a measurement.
{"formula": "C14H17N3O4S", "space_group": "P-1", "property": "orbital make-up of the electronic states", "method": {"name": "r²SCAN+rVV10, with Löwdin's projections of the states", "program": "our DFT code", "known_error": "In our tests on 61 crystals, our DFT code and VASP agreed within 0.05 eV on a centre and 1 point on a share nine times in ten, but another choice of orbitals often changes a share by 10 to 60% of itself, and typically moves a centre by 0.1 eV, or by 0.3 for an early metal's d and 0.7 for a metal's p."}, "notes": ["Our DFT code projects the states on free atoms' orbitals, made orthogonal by Löwdin's method, and our own script averages over energy, so counts and shares are approximate.", "A shell's centre is the mean energy of the middle 80% of its filled states, over all its element's atoms, and its marks are the means around their 10% and 90% points. Its count includes its share of the bonds, so a formally empty shell has one too.", "Energies are from the valence-band top, and states are counted down to −12 eV. A shell may have gaps between its marks, so its centre is a mean and needn't be a level. Weight in a distant band can pull a mark far out, and the centre too.", "The shares of the highest filled and the lowest empty state are means over any states that are degenerate with them. Those within 0.3 eV can differ, since a flatter band nearby can outweigh that state.", "The rest of the states lies in shells that aren't named, such as most elements' outer s, or in no orbital, as between the atoms.", "The remaining notes are on the crystal's structure and ground state.", "In a crystal of molecules, the gap in r²SCAN+rVV10 was typically 35 to 45% narrower than by G₀W₀ in our tests."], "caution": "Some of these results are doubtful; see the notes after them.", "structure": {"cell": {"a": 8.203, "b": 8.661, "c": 11.997, "alpha": 100.14, "beta": 106.6, "gamma": 112.6}, "sites": [["C", "2i", 0.0737, 0.2118, 0.1322], ["C", "2i", 0.0871, 0.9502, 0.391], ["C", "2i", 0.0835, 0.1353, 0.2244], ["C", "2i", 0.082, 0.3707, 0.9489], ["C", "2i", 0.0818, 0.7732, 0.066], ["C", "2i", 0.0933, 0.4468, 0.8497], ["C", "2i", 0.0821, 0.0087, 0.7885], ["C", "2i", 0.0934, 0.8516, 0.9731], ["C", "2i", 0.241, 0.4507, 0.0671], ["C", "2i", 0.239, 0.5519, 0.4086], ["C", "2i", 0.2548, 0.0729, 0.8912], ["C", "2i", 0.2592, 0.9969, 0.9825], ["C", "2i", 0.2802, 0.5463, 0.8398], ["C", "2i", 0.3881, 0.9425, 0.6521], ["H", "2i", 0.0437, 0.5124, 0.6457], ["H", "2i", 0.0519, 0.8555, 0.4398], ["H", "2i", 0.1445, 0.0843, 0.4528], ["H", "2i", 0.1925, 0.9411, 0.3549], ["H", "2i", 0.2181, 0.1866, 0.3014], ["H", "2i", 0.2057, 0.8306, 0.1518], ["H", "2i", 0.2915, 0.4646, 0.7645], ["H", "2i", 0.2372, 0.8576, 0.6327], ["H", "2i", 0.2922, 0.6683, 0.8206], ["H", "2i", 0.4006, 0.5793, 0.923], ["H", "2i", 0.3801, 0.1848, 0.897], ["H", "2i", 0.3791, 0.6508, 0.3043], ["H", "2i", 0.3882, 0.0487, 0.0646], ["H", "2i", 0.4026, 0.9542, 0.5654], ["H", "2i", 0.43, 0.073, 0.7122], ["H", "2i", 0.5113, 0.6142, 0.4293], ["H", "2i", 0.453, 0.7523, 0.668], ["O", "2i", 0.0892, 0.0977, 0.7071], ["O", "2i", 0.2355, 0.3534, 0.147], ["O", "2i", 0.38, 0.5956, 0.1065], ["O", "2i", 0.4906, 0.1226, 0.2859], ["N", "2i", 0.0718, 0.532, 0.3302], ["N", "2i", 0.0705, 0.5878, 0.231], ["N", "2i", 0.3957, 0.6312, 0.387], ["S", "2i", 0.2423, 0.4754, 0.5303]], "relaxed_in": "r²SCAN+rVV10", "starting_structure": "a measured one from the Crystallography Open Database"}, "values": {"filled_shells": {"C 2p": {"electrons_per_atom": 2.6, "centre_eV": -5.56, "lower_mark_eV": -9.4, "upper_mark_eV": -1.8}, "H 1s": {"electrons_per_atom": 0.6, "centre_eV": -5.99, "lower_mark_eV": -9.9, "upper_mark_eV": -2.9}, "O 2p": {"electrons_per_atom": 4.3, "centre_eV": -4.51, "lower_mark_eV": -8.0, "upper_mark_eV": -1.4}, "N 2p": {"electrons_per_atom": 3.6, "centre_eV": -5.92, "lower_mark_eV": -10.8, "upper_mark_eV": -1.3}, "S 3p": {"electrons_per_atom": 4.5, "centre_eV": -1.81, "lower_mark_eV": -5.2, "upper_mark_eV": -0.6}}, "shares_within_0.3_eV_of_the_valence_band_top_percent": {"C 2p": 53, "N 2p": 21, "O 2p": 15, "S 3p": 8, "H 1s": 1, "the rest": 1}, "shares_within_0.3_eV_of_the_conduction_band_bottom_percent": {"C 2p": 73, "N 2p": 11, "O 2p": 9, "H 1s": 2, "S 3p": 2, "the rest": 3}, "shares_of_the_highest_filled_state_percent": {"C 2p": 58, "N 2p": 19, "O 2p": 16, "S 3p": 4, "H 1s": 1, "the rest": 1}, "shares_of_the_lowest_empty_state_percent": {"C 2p": 67, "N 2p": 15, "O 2p": 10, "H 1s": 2, "S 3p": 2, "the rest": 3}}, "ground_state": {"method": "r²SCAN+rVV10", "program": "our DFT code", "energy_above_hull_meV_per_atom": 229, "magnetic_order": "none"}, "notes_on_the_results": {"notes": ["What a shell has below the lowest energy that is counted, as in the 2s bands of N, O and F, is left out, so its count can be short. That limit may run through a band here, so the marks and centres of N 2p may depend on it.", "The remaining notes are on the crystal's structure and ground state.", "Its volume ends 9% smaller than in the measured structure from which it began. The calculation leaves out thermal and zero-point expansion."]}, "run_times": {"this_property": ["Our DFT code, r²SCAN+rVV10 single point with density of states (78 atoms, 48 k-points, 320-point k-mesh for the density of states): 7.1 min on 16 vCPUs (Intel Xeon)."]}}